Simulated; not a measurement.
{"formula": "Cr5B2P", "space_group": "I4/mcm", "property": "orbital make-up of the electronic states", "method": {"name": "r²SCAN, with Löwdin's projections of the states", "program": "our DFT code", "known_error": "In our tests on 61 crystals, our DFT code and VASP agreed within 0.05 eV on a centre and 1 point on a share nine times in ten, but another choice of orbitals often changes a share by 10 to 60% of itself, and typically moves a centre by 0.1 eV, or by 0.3 for an early metal's d and 0.7 for a metal's p."}, "notes": ["Our DFT code projects the states on free atoms' orbitals, made orthogonal by Löwdin's method, and our own script averages over energy, so counts and shares are approximate.", "A shell's centre is the mean energy of the middle 80% of its filled states, over all its element's atoms, and its marks are the means around their 10% and 90% points. Its count includes its share of the bonds, so a formally empty shell has one too.", "Energies are from the Fermi level, and states are counted down to −17 eV. A shell may have gaps between its marks, so its centre is a mean and needn't be a level. Weight in a distant band can pull a mark far out, and the centre too.", "Densities of states are of both spins, and are converged to about 5%, except beside narrow peaks and in dips. Those at the Fermi level are averaged over about 0.1 eV, so beside a steep edge they take in its tail.", "The rest of the states lies in shells that aren't named, such as most elements' outer s, or in no orbital, as between the atoms. Most metals' empty p shells aren't projected on, so their neighbours' counts and shares take in part of that weight.", "The remaining notes are on the crystal's structure and ground state.", "r²SCAN puts the magnetic metals Cr, Fe and Co too low in energy beside many of their compounds, so one that has been made can seem unstable, most of all where that element is among its competing phases.", "r²SCAN can give a metal moments that are too large, or that the real one lacks, and can choose the wrong order."], "caution": "The crystal's structure or ground state is in some doubt; see the notes after the results.", "structure": {"cell": {"a": 5.594, "c": 10.284}, "sites": [["Cr", "4c", 0, 0, 0], ["Cr", "16l", 0.171, 0.671, 0.138], ["B", "8h", 0.3835, 0.8835, 0], ["P", "4a", 0, 0, 0.25]], "relaxed_in": "r²SCAN", "starting_structure": "a calculated one from the Materials Project"}, "values": {"filled_shells": {"Cr 3d": {"electrons_per_atom": 5.2, "centre_eV": -2.63, "lower_mark_eV": -6.0, "upper_mark_eV": -0.5}, "B 2p": {"electrons_per_atom": 2.6, "centre_eV": -4.6, "lower_mark_eV": -8.2, "upper_mark_eV": -2.5}, "P 3p": {"electrons_per_atom": 3.5, "centre_eV": -5.58, "lower_mark_eV": -7.2, "upper_mark_eV": -3.5}}, "states_at_the_fermi_level_per_eV_per_atom": 0.65, "mean_states_per_eV_per_atom_in_ranges_from_the_fermi_level": {"−1.5 to 0 eV": 0.6, "−0.3 to 0 eV": 0.79, "0 to 0.3 eV": 0.53, "0 to 1.5 eV": 0.95}, "shares_at_the_fermi_level_percent": {"Cr 3d": 94, "B 2p": 2, "P 3p": 1, "the rest": 3}, "states_at_the_fermi_level_per_eV_per_atom_of_its_element": {"Cr 3d": 0.98, "B 2p": 0.058, "P 3p": 0.034}}, "ground_state": {"method": "r²SCAN", "program": "our DFT code", "energy_above_hull_meV_per_atom": 11, "magnetic_order": "ferrimagnetic", "kind_of_order_is_decided_in_this_method": false}, "notes_on_the_results": {"notes": ["Within 1.5 eV of the Fermi level the density of states, per eV and atom and averaged over about 0.1 eV, is highest (1.27) at +1.10 eV. Within 1.5 eV of the Fermi level it is lowest (0.44) at −1.10 eV.", "The remaining notes are on the crystal's structure and ground state.", "The magnetic order is undecided, since the lowest states are too close to rank with confidence."]}, "run_times": {"this_property": ["Our DFT code, r²SCAN single point with density of states (16 atoms, 7×7×7 k-mesh, 14×14×14 k-mesh for the density of states, spin-polarised): 54 s on 16 vCPUs (AMD EPYC)."]}}